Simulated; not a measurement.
{"guest": "F", "face": "θ-CuAl₂(001)", "about": "F in place of Cu, from the face inwards. That bears on whether it gathers at the face of a growing film of CuAl2, or is buried in it. The face was cut from the crystal with a = 6.04, c = 4.87 Å, with Al outermost.", "method": "Plane-wave PAW DFT in VASP 6.6.1, with its usual datasets at 450 eV. rev-vdW-DF2 made the structures, from the proposals of the learned potential PET-MAD. RPBE, BEEF-vdW and r²SCAN+rVV10 are single points on those, with all lengths scaled to each one's own lattice. The face is an ideal one, in a small cell with no other defect, and energies are electronic unless they say otherwise. The slab is Al48Cu20, 11.9 Å thick with its lowest 24 atoms held, in a cell of 0.73 nm² by 25.7 Å. Its k-mesh is 3×3 for structures and 4×4 shifted for energies, which are extrapolated from a Gaussian smearing of 0.2 eV, and have a dipole correction. The slab's runs have no spin, and each state was tested for a magnet from one start in rev-vdW-DF2. Against rev-vdW-DF2's, lengths are +1.1% in RPBE, +0.4% in BEEF-vdW, -1.1% in r²SCAN+rVV10. The guest is counted from HF less ½ H2, in the gas, and the atom that it replaces from solid Cu, which needn't be in equilibrium with this compound.", "search": "One Cu atom was replaced in each of 2 of its planes. At each site, PET-MAD relaxed 32 starts up to 1.5 Å off the site, and DFT the lowest one or two that stayed within 2.4 Å of it and left the other atoms on theirs. Any structure in which whole planes of the film had slid was set aside, even if lower, since these values are for the unfaulted film. The guest may be lower between the atoms, on top of the face, or where a neighbour has filled the site, none of which is sought here, and nor is any barrier.", "known_errors": ["Our check against measurements, mostly quoted ones, had only lone atoms in pure metals, with no halogen and only two on a lattice site. It added the interstitials' zero-point energies. For the deepest H's energy against the enthalpy of solution in the bulk, in 14 cases (H), rev-vdW-DF2 was off by a mean 0.11 eV (24% of their mean size), and by 21% in the changes between them, which met our mark. The first figure is 42% in RPBE, 52% in BEEF-vdW and 23% in r²SCAN+rVV10. For the face's state against the deepest, beside the enthalpy of segregation, in 15 cases (C, S, Si and H), rev-vdW-DF2 was off by a mean 0.29 eV (23% of their mean size), and by 56% in the changes between them, which missed our mark. The first figure is 25% in RPBE, 25% in BEEF-vdW and 30% in r²SCAN+rVV10. Those on a lattice site were off by 0.70 eV (50%) and 0.75 eV (79%), against measurements that we had marked beforehand as weak.", "In random samples, the differences between a case's states and tops moved by a mean 0.01 eV (1% of their mean size) and at most 0.10 eV, in 174 cases, with two more k-points each way in rev-vdW-DF2. Lone atoms' formation energies then moved by a mean 0.01 eV (1% of their mean size) and at most 0.14 eV, in 171 cases. The Bader charges' grid wasn't tested.", "Our DFT code, a second code with its own datasets, differed on the energies between states and tops by a mean 0.02 eV (1% of their mean size) and at most 0.14 eV, in 122 cases, and in r²SCAN+rVV10 by a mean 0.02 eV (1% of their mean size) and at most 0.15 eV, in 122 cases. It didn't repeat the formation energies.", "On lattice sites, a larger slab moved those differences in rev-vdW-DF2 by a mean 0.11 eV (13% of their mean size) and at most 0.53 eV, in 18 cases, and the formation energies by a mean 0.09 eV (5% of their mean size) and at most 0.59 eV, in 20 cases.", "Between the atoms, a larger slab moved those differences in rev-vdW-DF2 by a mean 0.08 eV (4% of their mean size) and at most 0.37 eV, in 9 cases, and the formation energies by a mean 0.05 eV (4% of their mean size) and at most 0.20 eV, in 9 cases.", "With three times the starts, on the same potential, 1 of 119 states and 1 of 15 tops were new or over 0.05 eV lower."], "sites": [{"site_under_the_outermost_atoms_Å": 1.0, "the_guest_lies": "beside or over the vacancy, rather than in it", "formation_energy_eV": {"rev-vdW-DF2": -0.69, "RPBE": -0.37, "BEEF-vdW": -0.7, "r²SCAN+rVV10": -0.69, "range": "0.33 eV, 54% of their mean size", "signs": "agree"}, "energy_over_that_at_3.5_Å_eV": {"rev-vdW-DF2": -1.4, "RPBE": -1.52, "BEEF-vdW": -1.53, "r²SCAN+rVV10": -1.57, "range": "0.17 eV, 11% of their mean size", "signs": "agree"}, "in_rev-vdW-DF2": {"move_off_the_site_Å": 2.21, "height_over_the_clean_face's_outermost_atoms_Å": 0.93, "nearest_neighbours_Å": {"Al": [1.87, 1.94]}, "bader_charge_e": -0.99, "largest_move_of_a_film_atom_Å": 0.37, "it_and_its_neighbours_Å": "F 0.00 0.00 0.93; Al -0.96 -1.28 -0.04; Al -0.16 1.72 0.05"}}, {"site_under_the_outermost_atoms_Å": 3.5, "the_guest_lies": "beside or over the vacancy, rather than in it", "formation_energy_eV": {"rev-vdW-DF2": 0.71, "RPBE": 1.15, "BEEF-vdW": 0.83, "r²SCAN+rVV10": 0.88, "range": "0.44 eV, 49% of their mean size", "signs": "agree"}, "in_rev-vdW-DF2": {"move_off_the_site_Å": 1.47, "height_over_the_clean_face's_outermost_atoms_Å": -3.38, "nearest_neighbours_Å": {"Al": [1.83, 1.86]}, "bader_charge_e": -1.03, "largest_move_of_a_film_atom_Å": 0.35, "it_and_its_neighbours_Å": "F 0.00 0.00 -3.38; Al -0.85 0.81 -1.98; Al 0.88 0.72 -4.86"}}], "run_times": ["a search with the learned potential PET-MAD, 3 runs (68 atoms): 65 to 89 s each on 16 vCPUs (AMD EPYC).", "rev-vdW-DF2 single point on a slab in our DFT code, 3 runs (68 atoms): 44 to 111 s each on 16 vCPUs (Intel Xeon).", "r²SCAN+rVV10 single point on a slab in our DFT code, 3 runs (68 atoms): 125 to 229 s each on 16 vCPUs (Intel Xeon)."]}